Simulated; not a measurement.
{"material": "amorphous SiO₂/largely crystalline HfO₂ with an oxide layer of 75% Po and 25% Ga", "family": "dipole layers between amorphous silica and largely crystalline hafnia", "design": {"dopant": "Po", "codopant": "Ga", "share": 25}, "added_cations_1e14_per_cm2": {"Ga": 1.81, "Po": 5.44}, "method": "Learned potentials made this structure. NEP89 quenched the two films, and PET-MAD relaxed them, and then, with every mass set to 25 u, melted the middle of the stack at 5000 K, held it at 3200 K for 4.5 ps, cooled it to 1400 K in 9 ps and then to 100 K, and relaxed it. r²SCAN at 500 eV (PAW, Γ point, dipole correction) then relaxed it for up to 12 steps, towards 0.12 eV/Å. Atoms tagged 0 stayed where the potentials put them, and those tagged 2 moved as one body. The undoped stacks' and crystalline oxides' values were calculated beforehand in the DFT code, with the same PAW files. A threshold shift is the vacuum step of a blank, which is the same stack with a layer of HfO₂, less this stack's.", "check_against_measurements": "This method missed its check: for six elements, differences between mean shifts were 0.32 V off, where 0.25 was allowed and predicting no change gives 0.44. That supports a large change's direction, and not its size. The other quantities are unchecked. No measured shift was compared for Ga. No measured shift was compared for Po.", "limits": "There is no silicon channel, gate metal or fixed charge, and the layer was put at the interface by hand. The potentials have no explicit long-range electrostatics. PET-MAD's energies favour large dipoles more than r²SCAN's do, so it probably exaggerates differences between layers. The slab's free faces can set its gap. The melt's height is fixed by an assumed volume for each oxide, which the added thickness mostly repeats.", "note": "This is one small glass. Its step scatters from glass to glass by 0.6 to 1.2 V, depending on the layer, so only the mean of many is a prediction. A state's shares are as the DFT code divides it among the atoms, and another division would give other shares.", "zero_of_the_shifts": "The blank only adds HfO₂ to HfO₂, which should shift nothing, yet its vacuum step lies 0.26 ± 0.05 V from that of the stack with no layer, for an unknown cause. So the zero of these shifts is unsure by about that much, and those from the blank were mostly more negative than the measured ones.", "threshold_shift_of_all_cells_V": {"mean": -0.705, "standard_error": 0.066, "cells": 123, "mean_from_the_stack_with_no_layer": -0.446}, "r2SCAN": {"vacuum_step_hafnia_less_silica_eV": -0.563, "slab_gap_eV": 1.76, "highest_filled_state_shares": {"O": 0.42, "Si": 0.01, "Hf": 0.02, "Po": 0.55, "Ga": 0.01}, "lowest_empty_state_shares": {"O": 0.46, "Si": 0.01, "Hf": 0.02, "Po": 0.49, "Ga": 0.01}, "threshold_shift_V": -1.259, "largest_force_left_eV_per_angstrom": 0.42, "dopants": {"Ga": {"effective_coordination_number": 3.95, "oxygen_bond_angstrom": 1.836, "share_of_its_oxygens_on_Si": 0.25, "share_of_its_oxygens_on_Hf": 0.25}, "Po": {"effective_coordination_number": 3.2, "oxygen_bond_angstrom": 2.049, "share_of_its_oxygens_on_Si": 0.42, "share_of_its_oxygens_on_Hf": 0.32}}, "Si_O_Si_bridges": 41, "oxygens_on_one_Si": 14, "O_O_bonds": 1}, "structure_from_the_learned_potentials": {"cell_angstrom": [10.5, 10.5, 29.0], "elements": "O O Si O O O O O O Si Si Si Si O O Si O Si O O O Si Si O O Si O O Si O O O O Si O Si Si O O Si O O O O O O O O Si O O O Si O O O O Si Si Si Si O Si Si O O O O O Si O O Hf O O Hf O Hf Hf O O O Hf Hf O O Hf O Hf O Hf O O O Hf O Hf O O O O O Hf O O O O O O O O O O O O O O O O Hf O O Hf Hf O O O Hf O O Hf Hf O O O Hf O O Hf Hf O Hf Hf Hf O O O Po O O Po O O Po O O O Po O O Ga O O Po Ga O Po", "tags": "11001001010010001110111011101010100111100110100101100101011000010011101021212121212121112222221211111221222211121111211111121122221122221221212211111111111111111111111", "positions_angstrom": [[7.511, 6.093, 11.538], [4.382, 8.591, 9.683], [0.344, 5.976, 6.008], [9.718, 9.804, 5.197], [4.545, 2.252, 10.724], [4.152, 6.838, 7.695], [7.251, 0.693, 5.081], [2.13, 6.318, 11.146], [0.529, 8.757, 7.316], [7.188, 9.657, 10.799], [0.458, 9.596, 8.688], [3.5, 6.407, 6.268], [5.973, 5.88, 12.04], [6.832, 5.11, 6.558], [0.654, 3.058, 7.74], [5.507, 4.121, 6.427], [6.864, 0.063, 9.513], [9.769, 0.297, 10.844], [7.91, 5.81, 8.902], [6.113, 8.684, 7.701], [2.106, 2.1, 9.823], [5.84, 3.2, 10.508], [8.199, 6.738, 10.208], [4.323, 5.068, 5.812], [0.602, 10.372, 11.686], [2.033, 10.202, 12.407], [5.803, 5.804, 13.66], [5.189, 3.599, 7.935], [0.671, 2.073, 9.067], [5.562, 2.706, 5.555], [9.789, 6.93, 10.453], [8.28, 10.356, 7.285], [7.125, 2.572, 11.298], [6.818, 10.139, 7.968], [4.544, 0.043, 5.165], [2.99, 2.322, 11.137], [7.42, 0.742, 15.143], [9.425, 2.184, 12.869], [9.991, 1.802, 10.206], [5.759, 1.071, 5.718], [3.595, 9.379, 7.316], [4.953, 7.103, 11.732], [6.283, 3.367, 8.892], [9.48, 6.137, 6.938], [6.906, 9.705, 15.338], [8.721, 3.647, 7.289], [3.735, 7.748, 5.306], [1.489, 8.692, 9.592], [0.486, 8.895, 5.682], [0.691, 4.509, 10.174], [9.643, 9.695, 9.638], [1.92, 6.02, 6.486], [4.563, 8.34, 8.12], [0.565, 5.126, 12.855], [1.916, 9.595, 5.237], [5.429, 4.596, 11.228], [0.292, 7.362, 5.112], [4.576, 8.596, 11.272], [7.854, 2.534, 12.763], [8.717, 0.44, 5.813], [3.476, 9.358, 5.687], [0.119, 4.393, 5.53], [10.071, 3.192, 6.524], [1.46, 4.836, 11.558], [9.642, 1.796, 5.812], [0.574, 0.648, 8.312], [3.19, 9.118, 11.963], [2.75, 1.177, 12.312], [6.739, 1.591, 16.333], [8.234, 5.179, 7.426], [7.496, 8.19, 10.178], [5.866, 0.78, 7.314], [6.622, 5.816, 22.392], [3.945, 9.025, 15.282], [4.874, 6.93, 22.101], [5.45, 8.732, 16.46], [6.621, 4.443, 23.864], [4.726, 4.246, 19.716], [1.375, 3.153, 23.492], [6.73, 8.219, 19.856], [3.124, 4.444, 23.863], [6.608, 0.305, 20.233], [8.374, 8.403, 23.488], [3.309, 1.337, 18.522], [1.376, 9.658, 21.905], [5.094, 10.349, 18.053], [8.463, 4.402, 19.669], [8.412, 0.085, 18.25], [3.122, 5.816, 22.39], [3.123, 9.693, 23.864], [10.124, 0.57, 22.388], [10.123, 4.446, 23.865], [3.124, 2.003, 23.919], [6.624, 7.252, 23.917], [1.36, 9.418, 19.764], [1.375, 4.407, 21.908], [10.19, 6.824, 18.308], [2.774, 3.027, 19.43], [3.12, 5.563, 20.247], [5.149, 2.465, 18.902], [9.092, 7.996, 16.969], [8.372, 4.408, 21.909], [8.374, 3.152, 23.492], [1.662, 9.695, 13.912], [10.124, 2.004, 23.916], [3.123, 7.252, 23.914], [4.874, 1.681, 22.102], [10.124, 7.255, 23.916], [8.714, 5.488, 18.073], [9.983, 8.253, 19.729], [0.702, 7.517, 15.354], [8.372, 9.657, 21.904], [3.1, 8.23, 20.059], [10.115, 0.245, 20.293], [10.131, 5.642, 20.245], [3.309, 0.233, 20.208], [8.373, 6.932, 22.1], [6.268, 7.013, 16.023], [3.523, 1.474, 16.513], [6.682, 1.278, 18.33], [8.673, 6.419, 14.391], [10.301, 3.092, 19.735], [9.959, 1.47, 18.596], [6.623, 0.567, 22.391], [3.088, 6.636, 16.181], [8.075, 2.642, 18.773], [10.123, 9.696, 23.858], [1.375, 8.403, 23.488], [4.873, 9.654, 21.907], [1.375, 1.684, 22.101], [8.298, 9.37, 19.888], [1.323, 4.351, 19.833], [4.874, 4.405, 21.906], [6.624, 2.002, 23.918], [6.624, 9.694, 23.863], [4.874, 8.4, 23.49], [1.313, 5.531, 18.204], [8.373, 1.683, 22.1], [3.123, 0.567, 22.392], [3.007, 6.877, 18.497], [1.373, 6.932, 22.099], [4.966, 9.178, 19.817], [10.122, 5.818, 22.392], [4.874, 3.152, 23.49], [6.55, 5.018, 20.088], [4.149, 5.083, 17.983], [1.429, 8.108, 18.16], [2.553, 7.782, 14.446], [9.792, 3.881, 15.164], [4.708, 7.882, 18.14], [4.049, 2.34, 14.827], [8.381, 10.404, 11.646], [6.972, 1.549, 13.768], [1.041, 6.607, 9.425], [5.085, 3.973, 15.596], [0.085, 2.072, 16.874], [7.802, 4.091, 13.326], [9.343, 8.338, 15.057], [1.42, 0.494, 18.48], [9.052, 0.587, 15.171], [3.546, 4.881, 16.255], [2.551, 3.692, 15.218], [5.832, 9.551, 11.699], [6.95, 5.271, 15.268], [9.504, 4.858, 13.638], [2.603, 3.715, 11.886], [0.071, 2.066, 14.844]]}, "structure_after_r2SCAN": {"cell_angstrom": [10.5, 10.5, 29.0], "elements": "O O Si O O O O O O Si Si Si Si O O Si O Si O O O Si Si O O Si O O Si O O O O Si O Si Si O O Si O O O O O O O O Si O O O Si O O O O Si Si Si Si O Si Si O O O O O Si O O Hf O O Hf O Hf Hf O O O Hf Hf O O Hf O Hf O Hf O O O Hf O Hf O O O O O Hf O O O O O O O O O O O O O O O O Hf O O Hf Hf O O O Hf O O Hf Hf O O O Hf O O Hf Hf O Hf Hf Hf O O O Po O O Po O O Po O O O Po O O Ga O O Po Ga O Po", "tags": "11001001010010001110111011101010100111100110100101100101011000010011101021212121212121112222221211111221222211121111211111121122221122221221212211111111111111111111111", "positions_angstrom": [[7.453, 6.064, 11.508], [4.35, 8.606, 9.666], [0.344, 5.976, 6.008], [9.718, 9.804, 5.197], [4.498, 2.247, 10.636], [4.152, 6.838, 7.695], [7.251, 0.693, 5.081], [2.056, 6.26, 11.191], [0.529, 8.757, 7.316], [7.135, 9.636, 10.798], [0.458, 9.596, 8.688], [3.5, 6.407, 6.268], [5.927, 5.864, 12.051], [6.832, 5.11, 6.558], [0.654, 3.058, 7.74], [5.507, 4.121, 6.427], [6.829, 0.054, 9.512], [9.716, 0.303, 10.843], [7.914, 5.824, 8.884], [6.113, 8.684, 7.701], [2.067, 2.099, 9.806], [5.805, 3.188, 10.54], [8.156, 6.728, 10.218], [4.323, 5.068, 5.812], [0.573, 10.369, 11.619], [1.981, 10.122, 12.367], [5.806, 5.878, 13.652], [5.189, 3.599, 7.935], [0.633, 2.075, 9.073], [5.562, 2.706, 5.555], [9.746, 6.93, 10.478], [8.28, 10.356, 7.285], [7.049, 2.544, 11.35], [6.818, 10.139, 7.968], [4.544, 0.043, 5.165], [2.965, 2.27, 11.12], [7.259, 0.769, 15.259], [9.352, 2.078, 12.814], [9.923, 1.798, 10.164], [5.759, 1.071, 5.718], [3.595, 9.379, 7.316], [4.898, 7.057, 11.658], [6.278, 3.41, 8.915], [9.48, 6.137, 6.938], [6.496, 9.852, 15.49], [8.721, 3.647, 7.289], [3.735, 7.748, 5.306], [1.463, 8.652, 9.581], [0.486, 8.895, 5.682], [0.626, 4.476, 10.186], [9.626, 9.697, 9.612], [1.92, 6.02, 6.486], [4.563, 8.34, 8.12], [0.515, 5.04, 12.893], [1.916, 9.595, 5.237], [5.369, 4.57, 11.256], [0.292, 7.362, 5.112], [4.529, 8.56, 11.261], [7.808, 2.523, 12.825], [8.717, 0.44, 5.813], [3.476, 9.358, 5.687], [0.119, 4.393, 5.53], [10.071, 3.192, 6.524], [1.385, 4.755, 11.597], [9.642, 1.796, 5.812], [0.574, 0.648, 8.312], [3.133, 9.029, 11.934], [2.754, 1.064, 12.202], [6.883, 1.684, 16.537], [8.234, 5.179, 7.426], [7.456, 8.179, 10.155], [5.866, 0.78, 7.314], [6.595, 5.625, 22.585], [3.647, 9.131, 15.448], [4.846, 6.738, 22.294], [5.221, 8.725, 16.561], [6.594, 4.252, 24.057], [4.71, 4.155, 19.886], [1.348, 2.961, 23.685], [6.686, 8.091, 20.038], [3.097, 4.252, 24.056], [6.572, 0.158, 20.412], [8.346, 8.211, 23.681], [3.309, 1.271, 18.732], [1.349, 9.466, 22.099], [5.037, 10.306, 18.206], [8.448, 4.255, 19.87], [8.367, -0.055, 18.409], [3.095, 5.625, 22.583], [3.095, 9.502, 24.057], [10.096, 0.378, 22.581], [10.096, 4.254, 24.058], [3.096, 1.811, 24.112], [6.596, 7.061, 24.11], [1.335, 9.307, 19.949], [1.347, 4.216, 22.102], [10.154, 6.693, 18.512], [2.8, 2.944, 19.691], [3.096, 5.457, 20.453], [5.164, 2.376, 19.114], [9.069, 7.788, 17.124], [8.344, 4.216, 22.102], [8.346, 2.961, 23.685], [1.556, 9.605, 13.838], [10.096, 1.813, 24.109], [3.095, 7.061, 24.108], [4.846, 1.49, 22.295], [10.096, 7.064, 24.109], [8.697, 5.335, 18.284], [9.926, 8.121, 19.921], [0.711, 7.677, 15.579], [8.344, 9.466, 22.097], [3.075, 8.109, 20.247], [10.058, 0.112, 20.484], [10.113, 5.495, 20.456], [3.27, 0.091, 20.416], [8.345, 6.741, 22.294], [6.196, 7.118, 16.014], [3.337, 1.574, 16.817], [6.669, 1.195, 18.441], [8.815, 6.489, 14.378], [10.332, 2.976, 19.821], [9.94, 1.324, 18.746], [6.596, 0.375, 22.585], [3.148, 6.693, 16.35], [8.058, 2.478, 19.058], [10.095, 9.504, 24.051], [1.347, 8.211, 23.681], [4.846, 9.463, 22.1], [1.347, 1.493, 22.294], [8.246, 9.254, 20.062], [1.325, 4.244, 20.013], [4.847, 4.214, 22.1], [6.597, 1.811, 24.111], [6.596, 9.502, 24.056], [4.846, 8.209, 23.684], [1.295, 5.445, 18.402], [8.346, 1.492, 22.294], [3.096, 0.376, 22.586], [2.985, 6.794, 18.672], [1.346, 6.741, 22.293], [4.943, 9.091, 19.985], [10.095, 5.626, 22.586], [4.847, 2.96, 23.683], [6.547, 4.899, 20.321], [4.156, 5.049, 18.192], [1.383, 8.017, 18.356], [2.482, 7.768, 14.608], [9.795, 3.817, 15.269], [4.665, 7.852, 18.31], [3.16, 2.124, 14.881], [8.34, 10.353, 11.626], [6.933, 1.594, 13.872], [0.985, 6.579, 9.515], [5.249, 4.211, 15.768], [-0.038, 1.852, 16.963], [7.816, 4.086, 13.362], [9.3, 8.278, 15.248], [1.385, 0.396, 18.711], [8.853, 0.357, 15.223], [3.702, 4.916, 16.386], [2.475, 3.947, 15.463], [5.784, 9.513, 11.694], [6.826, 5.308, 15.335], [9.491, 4.831, 13.783], [2.534, 3.632, 11.9], [-0.1, 1.924, 14.959]]}, "run_times": ["melt and quench of 2 cells with the learned potential PET-MAD, 64 runs (167 atoms): 2,151 to 11,276 s each on 4 vCPUs (AMD EPYC, Intel Xeon).", "r²SCAN relaxation, 127 runs (167 atoms): 520 to 3,984 s each on 16 vCPUs (AMD EPYC, Intel Xeon).", "HSE06 single point, 4 runs (167 atoms): 663 to 1,108 s each on 16 vCPUs (AMD EPYC, Intel Xeon)."]}